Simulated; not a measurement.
{"formula": "SrPd5P2", "space_group": "Immm", "property": "Bader charges", "method": {"name": "r²SCAN, with Bader's analysis of the density", "program": "our DFT code", "known_error": "In our tests on over 100 crystals, our DFT code's and VASP's mean charges of an element differed by 0.01 e in the median, and by about 0.3 e at most, in perchlorates, where our DFT code's match a calculation with all the electrons."}, "notes": ["A Bader charge is not an oxidation state: in a salt it's usually smaller, and in an alloy it also counts how the atoms share the space.", "Our own script averages the atoms' charges, and gives any maximum of the density on a bond between two like atoms of a non-metal or metalloid to those atoms.", "Electrons between the atoms, as in an electride, count as an atom's unless the density has a maximum there."], "values": {"mean_charges_e": {"Sr": 1.44, "Pd": -0.2, "P": -0.23}, "mean_basin_volumes_Å3": {"Sr": 17.6, "Pd": 17.7, "P": 15.2}}, "structure": {"cell": {"a": 4.119, "b": 6.944, "c": 9.544}, "sites": [["Sr", "2a", 0, 0, 0], ["Pd", "2d", 0.5, 0, 0.5], ["Pd", "8l", 0, 0.196, 0.3414], ["P", "4j", 0.5, 0, 0.2585]], "relaxed_in": "r²SCAN", "starting_structure": "a calculated one from the Open Quantum Materials Database"}, "ground_state": {"method": "r²SCAN", "program": "our DFT code", "energy_above_hull_meV_per_atom": 41, "magnetic_order": "none"}, "run_times": {"this_property": ["Our DFT code, r²SCAN single point with Bader charges (8 atoms, 720 k-points): 33 s on 4 vCPUs (AMD EPYC)."]}}